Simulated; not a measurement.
{"formula": "Tl3BSe2S", "space_group": "P2_1/m", "property": "relaxed structure and formation energy", "method": {"name": "r²SCAN+rVV10", "program": "our DFT code", "known_error": "On compounds with a large volume per atom in our tests, it missed measured formation enthalpies by 0.06 eV per atom and volumes by 1.7% on average. Its competing phases and elements may have used any of our builds. Put on one zero, their energies agreed within 0.13 meV per atom in nine of ten, but about one magnetic run in fifty ended in another state."}, "notes": ["The values with spin–orbit coupling rest on a further run, with no atom moved. All the others leave it out. In our tests on six compounds, our DFT code and VASP differed by 0.01 eV per atom on average in the coupling's effect on the formation energy.", "The hull is built from a list of measured and predicted phases of these elements, in the same method. Most of those were relaxed by a learned potential and then loosely by DFT, which in a few left the potential's cell as it was.", "Without spin–orbit coupling, which lowers free atoms of Tl, Pb, Bi and Po, the cohesive energy is too high.", "A label such as Tl1 counts that element's sites, in the structure's order.", "Our list of phases has no other structure of this formula, so none was compared.", "Without spin–orbit coupling, a narrow gap in r²SCAN+rVV10 of a compound of Sb, Te, Hg or Tl can be too wide as well as too narrow.", "With spin–orbit coupling a gap in r²SCAN+rVV10 is usually too narrow, so it needn't be nearer the real one than the gap without."], "caution": "Some of these results are doubtful; see the notes after them.", "values": {"formation_energy_eV_per_atom": -0.419, "energy_above_hull_meV_per_atom": 20, "cohesive_energy_eV_per_atom": 3.54, "band_gap_eV": 1.01, "gap_is_direct": false, "least_direct_gap_eV": 1.26, "density_g_per_cm3": 7.3, "volume_Å3_per_atom": 26.44, "magnetic_order": "none", "formation_energy_with_spin_orbit_eV_per_atom": -0.361, "band_gap_with_spin_orbit_eV": 0.88, "least_direct_gap_with_spin_orbit_eV": 1.03, "dimensions_of_bonding": 3, "is_polar": false, "nearest_neighbours_Å": {"B–S": 1.79, "B–Se": 1.97, "Tl–Se": 3.1}, "neighbours": {"Tl1": "4 Se (2 at 3.11 and 2 at 3.45 Å), 1 B at 3.16 Å and 1 S at 3.28 Å [1 more B at 3.62 Å]", "Tl2": "4 Se at 3.10 to 3.44 Å, 1 S at 3.14 Å and 1 Tl at 3.64 Å [1 more S at 3.52 Å]", "B": "1 S at 1.79 Å, 2 Se at 1.97 Å and 1 Tl at 3.16 Å", "Se": "1 B at 1.97 Å and 6 Tl at 3.10 to 3.45 Å", "S": "1 B at 1.79 Å and 3 Tl (2 at 3.14 and 1 at 3.28 Å)"}, "lowest_mixture_of_other_formulas": [{"formula": "Tl3BSe3", "space_group": "P2_1/m", "share_of_atoms": 0.5, "formation_energy_eV_per_atom": -0.379, "structure_is_from": "the Materials Project"}, {"formula": "TlBS2", "space_group": "R-3m", "share_of_atoms": 0.286, "formation_energy_eV_per_atom": -0.556, "structure_is_from": "the Materials Project"}, {"formula": "Tl2Se", "space_group": "P3", "share_of_atoms": 0.214, "formation_energy_eV_per_atom": -0.424, "structure_is_by_analogy": true}], "energy_above_that_mixture_meV_per_atom": 20}, "structure": {"cell": {"a": 5.501, "b": 9.989, "c": 6.789, "beta": 97.19}, "sites": [["Tl", "2e", 0.1947, 0.25, 0.0266], ["Tl", "4f", 0.2657, 0.5548, 0.6668], ["B", "2e", 0.598, 0.25, 0.7334], ["Se", "4f", 0.2446, 0.5814, 0.1695], ["S", "2e", 0.3187, 0.25, 0.5657]], "relaxed_in": "r²SCAN+rVV10", "before_relaxation": {"source": "a calculated one, made by putting other elements into a structure from the Materials Project or the Crystallography Open Database and relaxing it with the learned potential PET-OMat", "space_group": "P2_1/m", "cell": {"a": 6.113, "b": 10.287, "c": 6.855, "beta": 98.24}, "sites": [["Tl", "2e", 0.1425, 0.25, 0.0297], ["Tl", "4f", 0.2815, 0.54, 0.6859], ["B", "2e", 0.6004, 0.25, 0.7404], ["Se", "4f", 0.2417, 0.5834, 0.1956], ["S", "2e", 0.3159, 0.25, 0.6256]]}}, "notes_on_the_results": {"notes": ["DFT reaches this structure both by itself and after a learned potential has taken the relaxation's first steps. No distortion of lower symmetry was looked for, except any that an order of spins or orbitals brings, so the crystal may be unstable against one.", "The crystal's relaxation moved far from the starting structure.", "Through its 4 Se and 1 S, Tl1 shares faces with 2 Tl, edges with 4 Tl and 1 B, and corners with 8 Tl (Tl–Se–Tl 73 to 171°) and 3 B. Through its 4 Se and 1 S, Tl2 shares a face with 1 Tl, edges with 5 Tl and 1 B, and corners with 9 Tl (Tl–Se/S–Tl 73 to 171°) and 3 B. Through its 2 Se and 1 S, B shares edges with 3 Tl, and corners with 9 Tl.", "The formation energy is relative to hcp Tl, α-rhombohedral B, trigonal Se and orthorhombic S₈.", "No moments survive from a start with parallel spins.", "The band gap is indirect, from a point near k = (0.17, 0, −0.41) to a point near k = (0.43, 0, −0.56). The least direct gap lies at a point near k = (0.41, 0, −0.53). Here k is in the reciprocal axes of the conventional cell."]}, "run_times": {"relaxation_and_ground_state": ["The learned potential PET-MAD, first guess at the structure, which DFT may not use (14 atoms): 12 s on 4 vCPUs (Intel Xeon).", "Our DFT code, r²SCAN+rVV10 single point, 3 runs (14 atoms): from 9 s (18 k-points) to 24 s (24 k-points, spin-polarised) on 4 vCPUs, summing to 50 s.", "Our DFT code, r²SCAN+rVV10 relaxation, 5 runs (14 atoms): from 16 s (36 k-points, 5 steps) to 48 s (24 k-points, 12 steps) on 4 vCPUs, summing to 2.1 min.", "Our DFT code, r²SCAN+rVV10 single point with band energies, 2 runs (14 atoms, 36 k-points): 6 s (bands at 47 k-points) and 9 s (bands at 78 k-points) on 16 vCPUs (AMD EPYC).", "Our DFT code, r²SCAN+rVV10 single point with band energies (14 atoms, 36 k-points, bands at 50 k-points): 21 s on 4 vCPUs (Intel Xeon 6975P-C).", "Our DFT code, r²SCAN+rVV10+SOC single point with band energies (14 atoms, 18 k-points, bands at 16 k-points): 3 s on one H100 GPU.", "Our DFT code, r²SCAN+rVV10+SOC single point with band energies (14 atoms, 18 k-points, with a search for the band edges over many further k-points): 14 s on 16 vCPUs (AMD EPYC).", "Together these used 22 vCPU-minutes and 3 s of an H100."]}}